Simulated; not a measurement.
{"formula": "ScInSnF6", "space_group": "P3m1", "property": "Seebeck coefficient against doping and temperature", "of": {"carriers": "electrons"}, "method": {"name": "Boltzmann equation at a constant relaxation time, on r²SCAN's bands with spin–orbit coupling and without rVV10", "program": "The DFT code and BoltzTraP2 26.3.1", "known_error": "In our only tests with gaps over 1 eV in r²SCAN, on three oxides and TiCoSb, whose gaps reach 2.2 eV, it fell short of all 14 measured coefficients, typically by a third."}, "notes": ["BoltzTraP2 interpolated the bands from 170 k-points that symmetry leaves distinct, and misses further points near the edges by about 1 meV.", "Each mass is that of one parabolic band with as many electrons and the same conductivity or Seebeck coefficient.", "The values without an axis are for grains of all orientations side by side.", "While one sign of carrier conducts, the coefficient depends on how the relaxation time changes with energy, and not on its length. The second set of values has scattering in proportion to the density of states, which in doped crystals missed measurements by more, nearly always falling short, and sometimes had the wrong sign.", "Doping only moves the Fermi level in the static crystal's bands, which is crude at 10²¹ per cm³. Phonon drag and polarons are left out, and whether the crystal can be so doped or so heated isn't calculated.", "The remaining notes are on the crystal's structure and ground state.", "The gap of a halide in r²SCAN+rVV10 is typically 25 to 35% too narrow, by our tests.", "With spin–orbit coupling a gap in r²SCAN+rVV10 is usually too narrow, so it needn't be nearer the real one than the gap without."], "values": {"net_doping_per_cm3": [1e+18, 1e+19, 1e+20, 1e+21], "seebeck_coefficient_microvolt_per_K": {"300 K": [-502, -308, -148, -86], "600 K": [-655, -458, -275, -137], "900 K": [-733, -535, -341, -166]}, "seebeck_coefficient_with_scattering_by_density_of_states_microvolt_per_K": {"300 K": [-427, -233, -66, -17], "600 K": [-536, -339, -153, -43], "900 K": [-614, -417, -225, -76]}, "seebeck_coefficient_by_axis_microvolt_per_K": {"a": {"300 K": [-503, -309, -150, -96], "600 K": [-666, -470, -288, -149], "900 K": [-746, -548, -354, -177]}, "c": {"300 K": [-502, -307, -142, -60], "600 K": [-628, -431, -244, -97], "900 K": [-694, -496, -302, -126]}}, "conductivity_over_relaxation_time_1e18_per_ohm_m_s": {"300 K": [0.026, 0.26, 2.3, 17], "600 K": [0.02, 0.2, 1.9, 16], "900 K": [0.016, 0.16, 1.6, 14]}, "conductivity_over_relaxation_time_by_axis_1e18_per_ohm_m_s": {"a": {"300 K": [0.026, 0.26, 2.3, 18], "600 K": [0.021, 0.21, 2.0, 18], "900 K": [0.018, 0.18, 1.8, 16]}, "c": {"300 K": [0.026, 0.26, 2.4, 14], "600 K": [0.019, 0.18, 1.7, 11], "900 K": [0.013, 0.13, 1.2, 8.8]}}, "fermi_level_above_the_conduction_band_bottom_eV": {"300 K": [-0.08, -0.02, 0.06, 0.2], "600 K": [-0.24, -0.12, 0.0, 0.17], "900 K": [-0.44, -0.26, -0.08, 0.13]}, "conductivity_mass_in_electron_masses": {"300 K": [1.1, 1.1, 1.2, 1.7], "600 K": [1.4, 1.4, 1.5, 1.8], "900 K": [1.7, 1.7, 1.8, 2.1]}, "seebeck_mass_in_electron_masses": {"300 K": [1.1, 1.1, 1.3, 3.0], "600 K": [1.7, 1.8, 1.9, 2.7], "900 K": [2.1, 2.1, 2.2, 2.4]}, "highest_power_factor_over_relaxation_time_1e10_W_per_m_K2_s": {"300 K": 12, "600 K": 29, "900 K": 37}, "doping_at_that_power_factor_per_cm3": {"300 K": 1e+21, "600 K": 1e+21, "900 K": 1e+21}, "seebeck_coefficient_at_that_power_factor_microvolt_per_K": {"300 K": -86, "600 K": -137, "900 K": -166}, "with_a_coefficient_of_at_least_100_microvolt_per_K": {"highest_power_factor_over_relaxation_time_1e10_W_per_m_K2_s": {"300 K": 9.7}, "doping_at_that_power_factor_per_cm3": {"300 K": 5e+20}, "seebeck_coefficient_at_that_power_factor_microvolt_per_K": {"300 K": -101}}, "gap_of_these_bands_eV": 3.38}, "structure": {"cell": {"a": 5.982, "c": 4.807}, "sites": [["Sc", "1a", 0, 0, 0], ["In", "1b", "1/3", "2/3", 0.4443], ["Sn", "1c", "2/3", "1/3", 0.9313], ["F", "3d", 0.1602, 0.8398, 0.7777], ["F", "3d", 0.8257, 0.1743, 0.2154]], "relaxed_in": "r²SCAN+rVV10", "starting_structure": "a calculated one from the Alexandria database"}, "ground_state": {"method": "r²SCAN+rVV10", "program": "dft", "energy_above_hull_meV_per_atom": 104, "magnetic_order": "none"}, "notes_on_the_results": {"notes": ["The bands have a gap of 3.38 eV, against a gap of 3.49 eV without spin–orbit coupling.", "Within 0.3 eV of their bottom, the conduction bands have minima at K (2 valleys, in one spin–orbit branch) and at K (2 valleys, in one spin–orbit branch, 0.16 eV higher). Valleys with a barrier of under 15 meV between them count as one. Where the coupling parts the spins, a valley that is named for a point may lie beside it.", "The highest power factor is sought among the dopings of 10¹⁷ to 10²¹ per cm³ that give the coefficient the carriers' own sign, and leave the Fermi level within 0.5 eV of the gap. At 300, 600 and 900 K it is still rising at one of those limits. At 300 K its coefficient is under 100 μV/K in size, so the carriers' own conduction of heat would leave a poor thermoelectric.", "The remaining notes are on the crystal's structure and ground state.", "The crystal's relaxation began in space group P3 with 9 atoms in the primitive cell, and ended within 0.03 Å of the higher symmetry of space group P3m1."]}, "run_times": {"this_property": ["r²SCAN single point, 2 runs (9 atoms): 8 s (80 k-points) and 15 s (324 k-points) on 4 vCPUs (AMD EPYC).", "r²SCAN single point with band energies, 2 runs (9 atoms, 80 k-points): 10 s (bands at 29 k-points) and 17 s (bands at 76 k-points) on 4 vCPUs (AMD EPYC).", "r²SCAN+SOC single point with band energies, 2 runs (9 atoms, 80 k-points): 6 s (bands at 58 k-points) and 28 s (bands at 152 k-points) on 16 vCPUs.", "BoltzTraP2, band interpolation and Boltzmann transport (9 atoms, 14 bands, 170 irreducible k-points): 4 s on 4 vCPUs (AMD EPYC).", "BoltzTraP2, band interpolation and search for valleys (9 atoms, 14 bands, 170 irreducible k-points): 1 s on 4 vCPUs (AMD EPYC).", "Together these used 13 vCPU-minutes."]}}